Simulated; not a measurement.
{"formula": "FeVSe2", "space_group": "P2_1/c", "property": "altermagnetism and spin splitting", "method": {"name": "r²SCAN+rVV10", "program": "dft", "known_error": "Its classing of a given order agreed with a second analysis for all 137 antiferromagnets in our tests, so it is as sure as the calculated order and structure."}, "notes": ["These values belong to the calculated collinear order, which may well not be the real one, and another order would have others.", "The remaining notes are on the crystal's structure and ground state.", "r²SCAN's large moments can open a gap in a chalcogenide or pnictide of Fe, Co or Ni that is really a metal, as FeSe is, though a real gap may also be over twice as wide.", "r²SCAN+rVV10 can choose the wrong magnetic order, or give one to a crystal that really has none.", "r²SCAN puts the magnetic metals Cr, Fe and Co too low in energy beside many of their compounds, so this crystal's energy above the hull may be too high."], "caution": "The crystal's structure or ground state is in some doubt; see the notes after the results.", "structure": {"cell": {"a": 7.512, "b": 6.078, "c": 7.897, "beta": 118.32}, "sites": [["Fe", "4e", 0.132, 0.1272, 0.0662], ["V", "4e", 0.026, 0.5421, 0.819], ["Se", "4e", 0.2106, 0.733, 0.1443], ["Se", "4e", 0.3051, 0.2457, 0.3954]], "relaxed_in": "r²SCAN+rVV10", "starting_structure": "a guess, made by putting other elements into a known structure and scaling its cell"}, "values": {"is_altermagnet": false, "largest_spin_moment_within_a_sphere_μB": 2.93, "best_other_order_less_best_altermagnet_meV_per_magnetic_atom": -170}, "ground_state": {"method": "r²SCAN+rVV10", "program": "dft", "energy_above_hull_meV_per_atom": 81, "magnetic_order": "antiferromagnetic", "kind_of_order_is_decided_in_this_method": false}, "notes_on_the_results": {"notes": ["In the calculated order, spins are parallel out to 2.33 Å, and opposed in all of the Fe–V pairs at 2.68 Å and in all at 2.70 Å. The real crystal's pattern can be another.", "It isn't an altermagnet, since a translation takes one spin's atoms to the other's, which makes the two spins' bands the same at every k-point. Of the orders that were searched, the best altermagnet lies 170 meV per Fe or V atom higher. That compares the best order of each sort on the structure and k-points of the search's rougher runs, and so leaves out what each gains by relaxing.", "The remaining notes are on the crystal's structure and ground state.", "The magnetic order is undecided, since the lowest states are too close to rank with confidence."]}}